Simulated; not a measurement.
{"formula": "Hf2ON2", "space_group": "P1", "property": "relaxed structure and formation energy", "method": {"name": "r²SCAN", "program": "dft", "known_error": "On compounds other than oxides and halides in our tests, it missed measured formation enthalpies by 0.06 eV per atom and volumes by 1.6% on average. Its competing phases and elements may have used any of our builds. Put on one zero, their energies agreed within 0.13 meV per atom in nine of ten, but about one magnetic run in fifty ended in another state."}, "notes": ["A learned potential took the relaxation's first steps, and DFT finished it. No distortion of lower symmetry was looked for, except any that an order of spins or orbitals brings, so the crystal may be unstable against one.", "The values with spin–orbit coupling rest on a further run, with no atom moved. All the others leave it out.", "The hull is built from a list of measured and predicted phases of these elements, in the same method. Most of those were relaxed by a learned potential and then loosely by DFT, which in a few left the potential's cell as it was.", "In our tests the cohesive energies of 22 transition metals missed by 0.4 eV per atom on average, and a compound carries its elements' errors in proportion.", "A label such as Hf1 counts that element's sites, in the structure's order.", "The formation energy is relative to hcp Hf, O₂ molecules and N₂ molecules.", "The gap in r²SCAN is typically 20 to 30% too narrow, by our tests."], "structure": {"cell": {"a": 8.661, "b": 8.711, "c": 8.717, "alpha": 109.64, "beta": 109.39, "gamma": 109.21}, "sites": [["Hf", "1a", 0, 0, 0], ["Hf", "1a", 0.0004, 0.4891, 0.4971], ["Hf", "1a", 0.0378, 0.75, 0.2847], ["Hf", "1a", 0.2128, 0.4725, 0.2613], ["Hf", "1a", 0.2459, 0.7788, 0.0293], ["Hf", "1a", 0.2477, 0.2821, 0.5332], ["Hf", "1a", 0.2816, 0.0357, 0.7491], ["Hf", "1a", 0.4582, 0.2428, 0.216], ["Hf", "1a", 0.5003, 0.4999, 0.9976], ["Hf", "1a", 0.4997, 0.9983, 0.5094], ["Hf", "1a", 0.5442, 0.762, 0.7849], ["Hf", "1a", 0.7274, 0.9651, 0.2574], ["Hf", "1a", 0.7486, 0.7138, 0.4641], ["Hf", "1a", 0.7525, 0.2159, 0.9662], ["Hf", "1a", 0.7872, 0.5267, 0.7368], ["Hf", "1a", 0.9627, 0.2472, 0.709], ["O", "1a", 0.0088, 0.2332, 0.9636], ["O", "1a", 0.0318, 0.774, 0.5455], ["O", "1a", 0.4556, 0.7245, 0.9905], ["O", "1a", 0.4656, 0.5067, 0.2317], ["O", "1a", 0.5147, 0.043, 0.2674], ["O", "1a", 0.5388, 0.4933, 0.7712], ["O", "1a", 0.5467, 0.2777, 0.012], ["O", "1a", 0.9919, 0.7654, 0.0375], ["N", "1a", 0.0475, 0.538, 0.7741], ["N", "1a", 0.229, 0.9845, 0.9528], ["N", "1a", 0.2327, 0.2677, 0.7827], ["N", "1a", 0.2423, 0.2284, 0.2714], ["N", "1a", 0.2562, 0.0297, 0.4855], ["N", "1a", 0.2773, 0.5481, 0.5378], ["N", "1a", 0.277, 0.7249, 0.2557], ["N", "1a", 0.4877, 0.9578, 0.7306], ["N", "1a", 0.7237, 0.4488, 0.4601], ["N", "1a", 0.7255, 0.2746, 0.7409], ["N", "1a", 0.7387, 0.9641, 0.5113], ["N", "1a", 0.7629, 0.7714, 0.7281], ["N", "1a", 0.7716, 0.7326, 0.2219], ["N", "1a", 0.7752, 0.0127, 0.0477], ["N", "1a", 0.9544, 0.4648, 0.2275], ["N", "1a", 0.9684, 0.2264, 0.4557]], "relaxed_in": "r²SCAN", "before_relaxation": {"source": "a calculated one from the Materials Project", "space_group": "P1", "cell": {"a": 8.63, "b": 8.68, "c": 8.685, "alpha": 109.63, "beta": 109.38, "gamma": 109.22}, "sites": [["Hf", "1a", 0, 0, 0], ["Hf", "1a", 0.0004, 0.4894, 0.497], ["Hf", "1a", 0.0381, 0.7501, 0.2847], ["Hf", "1a", 0.2126, 0.4719, 0.2607], ["Hf", "1a", 0.2462, 0.779, 0.0294], ["Hf", "1a", 0.2477, 0.2825, 0.5335], ["Hf", "1a", 0.2817, 0.0357, 0.7487], ["Hf", "1a", 0.4581, 0.2428, 0.2155], ["Hf", "1a", 0.5003, 0.4998, 0.9975], ["Hf", "1a", 0.4998, 0.9983, 0.5091], ["Hf", "1a", 0.5442, 0.7617, 0.785], ["Hf", "1a", 0.727, 0.9649, 0.2572], ["Hf", "1a", 0.7485, 0.7133, 0.4635], ["Hf", "1a", 0.7523, 0.2156, 0.9658], ["Hf", "1a", 0.7875, 0.5273, 0.7371], ["Hf", "1a", 0.9625, 0.2472, 0.7089], ["O", "1a", 0.0083, 0.2328, 0.9633], ["O", "1a", 0.032, 0.774, 0.5451], ["O", "1a", 0.4557, 0.7245, 0.9909], ["O", "1a", 0.4653, 0.5062, 0.2311], ["O", "1a", 0.5142, 0.0428, 0.2669], ["O", "1a", 0.5391, 0.4937, 0.7714], ["O", "1a", 0.5464, 0.2774, 0.0114], ["O", "1a", 0.9923, 0.7655, 0.0375], ["N", "1a", 0.0476, 0.5382, 0.7739], ["N", "1a", 0.2289, 0.9847, 0.9527], ["N", "1a", 0.2327, 0.268, 0.7826], ["N", "1a", 0.242, 0.2284, 0.2712], ["N", "1a", 0.2565, 0.03, 0.4856], ["N", "1a", 0.2773, 0.5481, 0.5378], ["N", "1a", 0.277, 0.7249, 0.2558], ["N", "1a", 0.4878, 0.9578, 0.7306], ["N", "1a", 0.7236, 0.4489, 0.4597], ["N", "1a", 0.7256, 0.2746, 0.7407], ["N", "1a", 0.7382, 0.9637, 0.5109], ["N", "1a", 0.7632, 0.7714, 0.728], ["N", "1a", 0.7715, 0.7322, 0.2218], ["N", "1a", 0.775, 0.0124, 0.0476], ["N", "1a", 0.9544, 0.4646, 0.2272], ["N", "1a", 0.9681, 0.2264, 0.4556]]}}, "values": {"formation_energy_eV_per_atom": -2.458, "energy_above_hull_meV_per_atom": 13, "cohesive_energy_eV_per_atom": 7.49, "band_gap_eV": 2.29, "gap_is_direct": false, "least_direct_gap_eV": 2.38, "density_g_per_cm3": 10.5, "volume_Å3_per_atom": 12.68, "magnetic_order": "none", "formation_energy_with_spin_orbit_eV_per_atom": -2.453, "band_gap_with_spin_orbit_eV": 2.27, "least_direct_gap_with_spin_orbit_eV": 2.38, "dimensions_of_bonding": 3, "is_polar": true, "nearest_neighbours_Å": {"Hf–N": 2.06, "Hf–O": 2.09}, "neighbours": {"Hf1, Hf3, Hf7 and Hf14": "2 O at 2.12 to 2.25 Å and 4 N at 2.12 to 2.24 Å", "Hf2, Hf6, Hf10 and Hf16": "5 N at 2.10 to 2.26 Å and 1 O at 2.17 to 2.31 Å", "Hf4, Hf11, Hf12 and Hf15": "4 N at 2.08 to 2.25 Å and 2 O at 2.18 to 2.29 Å", "Hf5 and Hf8": "3 N at 2.06 to 2.20 Å and 3 O at 2.10 to 2.25 Å", "Hf9": "4 O (1 at 2.09, 1 at 2.13 and 2 at 2.14 Å) and 2 N at 2.11 and 2.15 Å [HfO₄N₂ octahedron, angles 79 to 100°]", "Hf13": "4 N at 2.12 to 2.24 Å and 2 O at 2.13 and 2.17 Å", "O1, O2, O3, O4, O5, O6 and O7": "4 Hf at 2.09 to 2.31 Å", "O8": "4 Hf at 2.12 to 2.27 Å", "N1, N2, N3, N4, N5, N6, N9, N10, N11, N12, N13, N14 and N15": "4 Hf at 2.06 to 2.26 Å", "N7": "4 Hf at 2.10 to 2.24 Å", "N8 and N16": "4 Hf at 2.08 to 2.21 Å"}, "shortest_distances_of_other_pairs_Å": {"Hf–Hf": 3.18}, "lowest_mixture_of_other_formulas": [{"formula": "Hf3O3N2", "space_group": "Cmc2_1", "share_of_atoms": 0.533, "formation_energy_eV_per_atom": -2.988, "structure_is_from": "our own calculations"}, {"formula": "Hf3N4", "space_group": "Pnma", "share_of_atoms": 0.467, "formation_energy_eV_per_atom": -1.873, "structure_is_from": "the Materials Project"}], "energy_above_that_mixture_meV_per_atom": 10}, "notes_on_the_results": {"notes": ["Through its 1 to 4 O and 2 to 5 N, each Hf shares edges with 6 Hf, and corners with 6 Hf (Hf–N/O–Hf 121 to 131°).", "The crystal lies 13 meV per atom above another structure of this formula, one from the Materials Project in space group P1 too but with its atoms arranged differently. That structure has a formation energy of −2.470 eV per atom and 12.7 Å³ per atom, and is listed with 40 atoms in its primitive cell. On its own mesh of k-points, that structure's gap is 2.4 eV in r²SCAN.", "No moments survive from a start with parallel spins.", "The band gap is indirect, from the zone-boundary point k = (0.5, 0.5, −0.5) to Γ. The least direct gap lies at Γ. Here k is in the reciprocal axes of the conventional cell."]}, "run_times": {"relaxation_and_ground_state": ["The learned potential PET-MAD, first guess at the structure, which DFT may not use (40 atoms): 23 s on 4 vCPUs (AMD EPYC).", "r²SCAN single point, 3 runs (40 atoms): from 28 s (18 k-points) to 2.3 min (96 k-points) on 16 vCPUs (Intel Xeon), summing to 3.8 min.", "r²SCAN relaxation (40 atoms, 3×3×3 k-mesh, 6 steps): 64 s on 16 vCPUs (Intel Xeon).", "r²SCAN single point with band energies, 2 runs (40 atoms, 3×3×3 k-mesh): 67 s (bands at 44 k-points) and 4.2 min (bands at 120 k-points) on 16 vCPUs (Intel Xeon).", "r²SCAN+SOC single point with band energies (40 atoms, 18 k-points, bands at 13 k-points): 84 s on 16 vCPUs (AMD EPYC).", "Together these used 3.1 vCPU-hours."]}}